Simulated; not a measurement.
{"property": "capture of carriers at a defect's level", "host": "hexagonal La₂O₃", "formula": "La2O3", "space_group": "P-3m1", "defect": "Ge on a site of La", "symbol": "Ge_La", "level": "(0/-1)", "method": "Every value is calculated by DFT, and not measured, in our plane-wave PAW DFT code. Each is under its method's name: the screened hybrid HSE06; DD-r²SCAN, which is r²SCAN with a share of 1/ε∞ = 0.225 of unscreened exact exchange; the middle-range hybrid HISS; or plain r²SCAN, whose gap is too narrow. The cell has 120 sites, on r²SCAN's lattice, with one mean-value k-point and smooth cutoffs centred on 510 eV (HSE06 and HISS) and 540 eV (DD-r²SCAN and r²SCAN). Each charge's start came from a search of many sites, shapes and spins in r²SCAN and HSE06, on an earlier build. HSE06 relaxed those starts. To find two states that a downhill path joins, one charge's structure is then given the other charge and relaxed. Each method relaxed both states at those spins, and followed each along the line through the minima, with closed shells kept unpolarised. Lower electronic states were searched for at both minima's structures, and not at the other points. The points take a looser SCF tolerance than the default, which moved a test's energy by under 0.2 meV. Where the carrier leaves its orbital on the defect, the difference of the two curves is extended as a straight line. Levels have Kumagai and Oba's correction (Phys. Rev. B 89, 195205), and count from that method's own band edges. The ions beyond the cell are added, as a second vibration that a point charge displaces, to the relaxation energies, Huang–Rhys factors, light, barriers and cross-sections. Cross-sections follow Alkauskas, Yan and Van de Walle (Phys. Rev. B 90, 075202), on each method's anharmonic curves. All take HSE06's electron–phonon coupling with the bands within 26 meV of the edge, uncorrected for the cell's charge, and a point charge's Sommerfeld factor at HSE06's harmonic mean mass. That analysis is by our own code. There is no spin–orbit coupling, dispersion term, vibrational entropy or narrowing of the gap by vibrations.", "lab_check": {"result": "This kind missed most of the marks that were set before it was compared with measurements. Only its levels passed. The figures are HSE06's, mostly for Si, Ge and GaN, and no gate oxide or silicon nitride was checked.", "levels": "Passed in HSE06 and DD-r²SCAN, and missed in the other two. 55 of 57 were found, and missed by 0.13 eV on average (10% of the gap), and by up to 0.67. DD-r²SCAN's missed by 0.13, HISS's by 0.18 and r²SCAN's by 0.28. Differences within a host missed by 0.14 eV, which is 90% of their mean size, though those over 0.2 eV had the right sign in 93% of pairs. The only three in oxides (Ga₂O₃ and ZnO) were all about 0.4 eV too shallow (34 to 71% of their depth). HSE06's gaps of GaN and AlN are 8% too narrow, and the other hybrids' 5 to 16% too wide. Oxides' gaps may be further off.", "relaxation_energies": "Missed. 20 were too large by 0.17 eV on average (53% of the measured mean), as an offset and not a factor, and the other hybrids' were larger still. In GaN about 0.07 eV of that comes from how the measured ones are defined. Changes within a host were good to 28%, and those over 0.1 eV had the right sign in 96% of pairs. Ten phonon energies were 37% too low, largely as they leave out the ions beyond the cell.", "light": "Missed. All 16 energies were too low, by 0.45 eV on average (17%; DD-r²SCAN's missed by 12% and HISS's by 11%) and by up to 1.3 in ZnO, though changes over 0.2 eV within a host all had the right sign. Ten widths in GaN were within 11% on average, but their order was unreliable.", "cross_sections": "Missed badly. 30 of 44 got a value. The 16 that release under three times their relaxation energy were off by a median factor of 10, and by up to 10⁵. The other 14 were off by a median factor of about 6,000, and by up to 10¹⁰ or more, nearly all too low, as were all 7 at attractive centres.", "barriers": "Missed. The cross-sections' own had a value for only 11, which missed by 0.02 eV on average, or as much as their size. Of the 16 classical barriers on the curves, 8 were under 0.1 eV, and the rest were 0.12 to 2.3 eV. So a high barrier or a small cross-section here doesn't show that the real capture is slow."}, "known_error": "A random sample, of 69 levels of 25 defects, was repeated in HSE06 in a cell about twice as large, at one k-point. In gaps over 2 eV the levels moved by 0.3% of the gap on average, the relaxation energies by 1.5% of their mean and the barriers by 5% of theirs. In narrower gaps those were 1.3%, 7% and 27%, the last mostly in a few cases. Cross-sections typically moved under twofold, but at worst by over 10⁵ (in Ge). By the later, fuller set of those repeats, about one in nine distances between the minima, and one in seven Huang–Rhys factors, moved by 10% or more. Searching 26 crossings in all coordinates changed their barriers by about 20% of their mean, and lowered 5 by over 0.1 eV. In a small cell, VASP's HSE06 repeated 172 sums of the two relaxation energies to 0.3% of their mean in the wider gaps, and to 0.5% in the narrower. In one more it ended in another electronic state, and was 55% higher. A barrier that rests on an extended curve is rough. Searching 61 defects again, with three times the random moves, found a lower state at 7 of their 183 stable charges (4%).", "definitions": "Q is the mass-weighted distance along the straight line from the higher charge's minimum (x = 0) to the lower's (x = 1). A charge's relaxation energy is its energy at the other's structure above its own minimum. Its phonon energy is from the cell's curvature along Q about that minimum, and its Huang–Rhys factor counts the phonons in its relaxation. A barrier on the curves is the least classical energy at which the two states meet, with the carrier at its band's edge. Tunnelling or a crossing off the line can make a real activation energy far lower, and a repulsive centre's field adds to it. Marcus's is (released − λ)²/4λ, for the mean relaxation energy λ, where the two are within twofold. A capture is inverted if it releases more than the final charge's relaxation energy. Light's energies are vertical ones, between the level and that band's edge. They're given where they lie in the gap and both charges keep the carrier on the defect, and don't show that it glows. A width is at half height, for a Gaussian. It takes one vibration along the line for all those in the cell, and so is narrower than they would give wherever soft and stiff ones both take part. A cross-section is for direct capture by many phonons alone, into one final structure, and is the coefficient over √(3kT/m), with the density-of-states mass. It leaves out capture through excited or hydrogen-like states, other vibrations, Auger capture and light, so a real one can be far larger. The carrier is taken to be in its band, though many oxides trap holes by themselves. A host's atom between the sites, with an empty site beside it, has sometimes just swung aside by about 1 Å, with its bonds whole. A small v is a vacancy.", "notes_with_values_in_HSE06_unless_they_name_another_method": ["In this host HSE06 traps a hole with no defect, about 0.29 eV from its band's edge. So a defect binds one only by as much as its level is deeper than that.", "Some of these results are doubtful; see the notes after them."], "band_gap_eV": {"HSE06": 5.24, "DD-r²SCAN": 6.03, "HISS": 5.89, "r²SCAN": 4.23}, "level_above_valence_band_eV": {"HSE06": 2.84, "DD-r²SCAN": 3.44, "HISS": 3.47, "r²SCAN": 2.2}, "distance_between_the_minima_u½Å": {"HSE06": 4.85, "DD-r²SCAN": 4.99, "HISS": 4.94, "r²SCAN": 4.5}, "longest_move_of_an_atom_Å": {"HSE06": 0.61, "DD-r²SCAN": 0.66, "HISS": 0.65, "r²SCAN": 0.58}, "part_of_each_relaxation_energy_from_ions_beyond_the_cell_eV": 0.31, "states": [{"charge": 0, "net_spin_μB": 1, "structure_in_HSE06": "One Ge lies 0.57 Å from a 7-fold site of La, with 4 O at 1.88 to 1.92 Å.", "relaxation_energy_eV": {"HSE06": 1.71, "DD-r²SCAN": 1.77, "HISS": 1.86, "r²SCAN": 1.56}, "phonon_energy_meV": {"HSE06": 35, "DD-r²SCAN": 37, "HISS": 37, "r²SCAN": 35}, "Huang_Rhys_factor": {"HSE06": 45.0, "DD-r²SCAN": 45.0, "HISS": 47.0, "r²SCAN": 41.0}}, {"charge": -1, "net_spin_μB": 0, "structure_in_HSE06": "One Ge lies 0.41 Å from a 7-fold site of La, with 3 O at 1.93 to 2.04 Å.", "relaxation_energy_eV": {"HSE06": 1.77, "DD-r²SCAN": 1.84, "HISS": 1.95, "r²SCAN": 1.58}, "phonon_energy_meV": {"HSE06": 22, "DD-r²SCAN": 22, "HISS": 23, "r²SCAN": 23}, "Huang_Rhys_factor": {"HSE06": 71.0, "DD-r²SCAN": 73.0, "HISS": 76.0, "r²SCAN": 61.0}}], "electron_capture": {"reaction": "Ge_La(0) + e⁻ → Ge_La(-1)", "centre": "neutral", "energy_released_eV": {"HSE06": 2.4, "DD-r²SCAN": 2.59, "HISS": 2.43, "r²SCAN": 2.02}, "barrier_rests_on_an_extended_curve_in": "r²SCAN", "barrier_on_the_curves_eV": {"HISS": 0.06, "r²SCAN": 0.06}, "Marcus's_barrier_eV": {"HSE06": 0.06, "DD-r²SCAN": 0.08, "HISS": 0.04, "r²SCAN": 0.03}, "emitted_light_eV": {"HSE06": 0.62, "DD-r²SCAN": 0.74, "HISS": 0.47, "r²SCAN": 0.44}, "its_width_at_0_K_eV": {"HSE06": 0.49, "DD-r²SCAN": 0.48}, "absorbed_light_that_frees_the_carrier_eV": {"HSE06": 4.1, "DD-r²SCAN": 4.36, "HISS": 4.28, "r²SCAN": 3.58}, "doubts_on_the_cross_section": "With the coupling at Ge_La(0) instead, HSE06 gives 1.6e-18 cm².", "direct_multiphonon_cross_section_at_300_K_cm²": {"HSE06": 5.1e-17, "DD-r²SCAN": 1.3e-17, "HISS": 1.9e-16, "r²SCAN": 1.9e-16}, "its_range_among_the_hybrids_in_decades": 1.2, "in_HSE06": {"coupling_eV_per_u½Å": 0.0041, "coupling_taken_at": "Ge_La(-1)", "Sommerfeld_factor_at_300_K": 1.0, "coefficient_at_300_K_cm³_per_s": 5.8e-10, "cross_section_cm²": {"150 K": 3.9e-17, "450 K": 7e-17}, "its_activation_energy_near_300_K_eV": 0.02}}, "hole_capture": {"reaction": "Ge_La(-1) + h⁺ → Ge_La(0)", "centre": "attractive", "energy_released_eV": {"HSE06": 2.84, "DD-r²SCAN": 3.44, "HISS": 3.47, "r²SCAN": 2.2}, "Marcus's_barrier_eV": {"HSE06": 0.17, "DD-r²SCAN": 0.37, "HISS": 0.32, "r²SCAN": 0.06}, "emitted_light_eV": {"HSE06": 1.14, "DD-r²SCAN": 1.67, "HISS": 1.61, "r²SCAN": 0.64}, "its_width_at_0_K_eV": {"HSE06": 0.44, "DD-r²SCAN": 0.44, "HISS": 0.46, "r²SCAN": 0.43}, "absorbed_light_that_frees_the_carrier_eV": {"HSE06": 4.62, "DD-r²SCAN": 5.29, "HISS": 5.42, "r²SCAN": 3.78}, "doubts_on_the_cross_section": "An attractive centre often captures much faster through its hydrogen-like states.", "direct_multiphonon_cross_section_at_300_K_cm²": {"HSE06": 1.9e-17, "DD-r²SCAN": 3.4e-22, "HISS": 4.4e-21, "r²SCAN": 1e-14}, "its_range_among_the_hybrids_in_decades": 4.7, "in_HSE06": {"coupling_eV_per_u½Å": 0.023, "coupling_taken_at": "Ge_La(0)", "Sommerfeld_factor_at_300_K": 8.5, "coefficient_at_300_K_cm³_per_s": 1.5e-10, "cross_section_cm²": {"150 K": 3.8e-18, "450 K": 8.7e-17}, "its_activation_energy_near_300_K_eV": 0.09}}, "agreement_between_methods": {"the_level_lies": {"in the gap's upper half": "HSE06, DD-r²SCAN, HISS and r²SCAN"}, "the_lower_barrier_on_the_curves_is": {"the electron's": "HSE06, DD-r²SCAN, HISS and r²SCAN"}, "the_electron's_capture_is": {"inverted": "HSE06, DD-r²SCAN, HISS and r²SCAN"}, "the_hole's_capture_is": {"inverted": "HSE06, DD-r²SCAN, HISS and r²SCAN"}, "range_of_λ_among_the_hybrids_as_percent_of_its_mean": 9}, "atoms_in_HSE06": {"orbital_that_takes_the_carrier": "By Löwdin's projections at x = 0.5 and one k-point, which can make like atoms differ, it has 42% on Ge1 (mostly s), 12% on O3 (mostly p), 11% on O2 (mostly p) and 11% on O4 (mostly p), and 1% on the half of the atoms that is furthest from the defect.", "bonds_and_near_distances_that_change_most_Å_from_0_to_-1": ["O3–Ge1 1.925 → 2.705", "La5–O3 2.515 → 2.284", "O3–La4 2.508 → 2.282", "La1–O3 2.564 → 2.343", "O8–La5 2.653 → 2.830", "O8–La6 2.829 → 2.664"], "columns": "atom | place at x = 0, in Å from the defect's middle | move to x = 1, in Å | moments at x = 0 and 1, in μB | Bader charges likewise", "nearest_atoms": ["Ge1 | 0.00 0.00 0.00 | -0.14 -0.08 0.18 | 0.39 0.00 | 1.85 1.32", "O1 | 0.00 0.00 -1.89 | 0.05 0.04 0.15 | 0.00 0.00 | -1.40 -1.40", "O2 | 0.00 -1.92 -0.09 | -0.10 -0.16 -0.02 | 0.13 0.00 | -1.37 -1.40", "O3 | 1.67 0.96 -0.08 | 0.52 0.30 -0.10 | 0.13 0.00 | -1.37 -1.37", "O4 | -1.67 0.96 -0.08 | -0.20 0.00 -0.02 | 0.13 0.00 | -1.37 -1.40", "O5 | 0.00 2.65 2.12 | -0.02 0.00 -0.01 | 0.01 0.00 | -1.44 -1.45", "O6 | -2.31 -1.33 2.13 | 0.02 0.01 0.00 | 0.01 0.00 | -1.44 -1.45", "O7 | 2.31 -1.33 2.13 | -0.01 -0.03 -0.02 | 0.01 0.00 | -1.44 -1.45", "La1 | 1.98 1.13 -2.62 | 0.05 0.03 0.10 | 0.01 0.00 | 2.14 2.13", "La2 | -1.98 1.13 -2.62 | 0.01 -0.03 0.05 | 0.01 0.00 | 2.14 2.14", "La3 | 0.00 -2.27 -2.63 | -0.02 0.04 0.06 | 0.01 0.00 | 2.14 2.14", "La4 | 1.90 3.37 0.56 | 0.03 0.04 -0.04 | 0.01 0.00 | 2.15 2.13", "La5 | 3.87 -0.06 0.57 | 0.04 0.00 -0.05 | 0.01 0.00 | 2.15 2.13", "O8 | 3.81 2.18 2.00 | 0.16 0.10 0.13 | 0.00 0.00 | -1.47 -1.47", "La6 | 5.89 1.11 3.59 | 0.00 0.04 0.00 | 0.00 0.00 | 2.13 2.13"]}, "curves_in_HSE06": {"columns": "x | Q in u½Å | the cell's energy in eV above its own minimum, of Ge_La(0) | of Ge_La(-1). Brackets mark a point that the curve leaves out, as one charge's electrons are changing their state there or before it, and a dash one that wasn't obtained.", "points": ["-0.60 | -2.90 | 2.680 | (5.177)", "-0.49 | -2.36 | 1.469 | (3.912)", "-0.36 | -1.74 | 0.651 | 2.949", "-0.24 | -1.18 | 0.252 | 2.344", "0.00 | 0.00 | 0.000 | 1.464", "0.17 | 0.81 | 0.072 | 1.015", "0.33 | 1.62 | 0.246 | 0.649", "0.50 | 2.42 | 0.483 | 0.364", "0.67 | 3.23 | 0.763 | 0.160", "0.83 | 4.04 | 1.071 | 0.040", "1.00 | 4.85 | 1.398 | 0.000", "1.31 | 6.37 | 2.038 | 0.130", "1.68 | 8.14 | 2.827 | 0.573", "2.09 | 10.14 | (3.820) | 1.363", "2.56 | 12.43 | – | 2.580"]}, "host_crystal": {"primitive_cell_Å": ["3.9352 0.0000 0.0000", "-1.9676 3.4080 0.0000", "0.0000 0.0000 6.1270"], "supercell_matrix": [[2, 4, 0], [2, -2, 0], [-1, -2, -2]], "nearest_image_Å": 13.6, "means_over_directions_in_r²SCAN": {"optical_permittivity": 4.45, "static_permittivity": 26.2, "mean_longitudinal_optical_phonon_meV": 64}, "masses_of_one_band_and_valley_in_HSE06": {"electron": {"density_of_states": 1.0, "harmonic_mean": 1.0}, "hole": {"density_of_states": 2.3, "harmonic_mean": 1.9}}}, "notes_on_the_results": {"notes_with_values_in_HSE06_unless_they_name_another_method": ["Ge_La(0) is never the lowest charge (a negative U), by at least 0.65 eV: +1 and -1 are equal at 3.38 eV from the valence band's edge.", "This Ge_La(-1) lies 0.11 eV above the lowest that was found at that charge, and so is metastable. The level between the two charges' lowest states is at 2.73 eV from the valence band's edge.", "In HSE06, DD-r²SCAN and HISS an atom moves by over 0.6 Å, so one straight vibration describes the change only roughly."]}, "run_times": ["HSE06 relaxation and search for lower electronic states in our DFT code, 4 runs (120 atoms): 21 to 30 s each on one H100.", "HSE06 in our DFT code: both charges' relaxations, the points of both curves, and the searches for lower electronic states (120 atoms): 185 s on one H100.", "HSE06 relaxation of the perfect supercell, and band edges in the primitive cell, in our DFT code (120 atoms): 19 s on one H200.", "HSE06 electron–phonon couplings with the band edges in our DFT code (120 atoms): 193 s on one H100.", "DD-r²SCAN in our DFT code: both charges' relaxations, the points of both curves, and the searches for lower electronic states (120 atoms): 225 s on one H100.", "DD-r²SCAN relaxation of the perfect supercell, and band edges in the primitive cell, in our DFT code (120 atoms): 19 s on one H200.", "HISS in our DFT code: both charges' relaxations, the points of both curves, and the searches for lower electronic states (120 atoms): 223 s on one H100.", "HISS relaxation of the perfect supercell, and band edges in the primitive cell, in our DFT code (120 atoms): 31 s on one H200.", "r²SCAN in our DFT code: both charges' relaxations, the points of both curves, and the searches for lower electronic states (120 atoms): 1,001 s on 32 vCPUs (AMD EPYC 9755).", "r²SCAN relaxation of the perfect supercell, and band edges in the primitive cell, in our DFT code (120 atoms): 18 s on 32 vCPUs (AMD EPYC)."]}